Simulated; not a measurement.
{"formula": "InAs", "space_group": "F-43m", "property": "point defect", "of": {"defect": "Ca on In's site"}, "method": {"name": "r²SCAN+rVV10 supercell at one k-point, searched from several starting structures in PBEsol, corrected for its size, and set against HSE06's band edges, with the energies of the states that are stable or nearly so from a larger supercell of 128 atoms", "program": "VASP 6.6.1, with our DFT code for the band edges and the permittivity, and pydefect 0.10.1 for the correction", "known_error": "Twenty-four acceptors' levels were 0.26 eV from measured ones on average, and mostly too deep; formation energies were 0.5 eV off for Schottky and Frenkel pairs, nearly all in halides, and a like calculation of neutral oxygen vacancies was 0.8 eV off; those tests had no larger supercell, with which 21 acceptors' error fell from 0.22 to 0.16 eV. This method failed a later check on impurities in Ge, which was that check's only host with a gap under 1 eV. It missed 7 of 21 measured levels, and we allowed at most a fifth. With each missed one put at a band edge, it was off by 24% of the gap on average, and a guess of mid-gap by 23%. That leaves out 9 more, which it hadn't settled or hadn't been run for."}, "caution": "Some of these results are doubtful; see the notes after them.", "structure": {"cell": {"a": 6.082}, "sites": [["In", "4a", 0, 0, 0], ["As", "4c", 0.25, 0.25, 0.25]], "relaxed_in": "r²SCAN+rVV10", "starting_structure": "a measured one from the Crystallography Open Database"}, "values": {"host_band_gap_eV": 0.43, "stable_charges": [0, -1], "transition_levels": [{"charges": "0/-1", "above_valence_band_eV": 0.05, "below_conduction_band_eV": 0.38, "kind": "probably a shallow acceptor"}], "formation_energy_with_fermi_level_at_valence_band_top_eV": {"0": 1.94, "-1": 1.99}, "formation_energy_with_fermi_level_in_mid_gap_eV": 1.78, "growth_for_these_energies": {"favours_the_defect": "most", "chemical_potentials_from_elements_at_0_K_eV": {"Ca": -2.6, "In": -0.67}, "in_equilibrium_with": ["solid CaAs₃ from the Materials Project", "solid Ca₃In₂As₄ from the Materials Project"]}, "unpaired_electrons": {"0": 1, "-1": 0}}, "ground_state": {"method": "r²SCAN+rVV10", "program": "our DFT code", "energy_above_hull_meV_per_atom": 0, "magnetic_order": "none"}, "notes_on_the_results": {"notes": ["Charges from +1 to −1 were calculated, in a supercell of 54 atoms whose images lie 12.9 Å apart. There, at one mean-value k-point, away from Γ, VASP relaxed ten defect structures with PBEsol, and then, with r²SCAN+rVV10, the best at each charge that the defect held. A relaxation stops, often at its first step in the second functional, once it is predicted to gain under 4 meV more in the first or 8 meV in the second, and that gain is counted. One that runs out of steps may have up to 50 meV left. The size correction (after Kumagai and Oba) uses a static permittivity of 14.9, from our DFT code's perturbation theory with r²SCAN. That functional gives this crystal a direct gap of only 0.15 eV, so the permittivity is a rough one, from a coarse k-mesh that avoids the points of high symmetry.", "Aligned by the mean electrostatic potential, HSE06's valence-band top lies 0.14 eV below r²SCAN+rVV10's, and its conduction-band bottom 0.16 eV above r²SCAN+rVV10's, whose gap is 0.13 eV with the supercell's settings. Unless it is said below, a deep level stays put while those edges move, so its depth changes by that edge's shift.", "With r²SCAN+rVV10, VASP also relaxed the states that are stable or nearly so in a larger supercell, of 128 atoms whose images lie 17.2 Å apart, and corrected them likewise. That changed their energies by −0.02 eV at 0, +0.13 eV at 0 with the hole trapped and −0.06 eV at −1. The results include those changes, while the structures and any other state's energy are the first cell's. Counting from the valence-band top, the first cell alone gave (0/−1) at 0.29 eV. A still larger cell might move (0/−1) by up to as much again, either way.", "At a charge of 0 the hole has a wide orbital made of the band's own states, so that hole's energy is counted from the valence-band top, and moves with it from r²SCAN to HSE06.", "At a charge of −1, it has 4 As at 2.74 to 2.79 Å, where In had 4 As at 2.63 Å. At a charge of 0, with one unpaired electron and 50% of the atoms' spin on three As, it has 4 As at 2.78 to 2.85 Å, where In had 4 As at 2.63 Å, and lies 0.6 Å off the site.", "These further numbers aren't settled. At a charge of 0 the search for a trapped hole found one that is bound by 0.26 eV, but only 21% of it lies on its leading atom.", "The level (0/−1) is probably shallow, since nearly all of its depth is the correction for the cell's size. Only the nearest neighbours are listed, so longer bonds may be left out.", "The functionals r²SCAN+rVV10, HSE06 and DD-RSH-CAM agree that this defect can turn negative (an acceptor level), and that it is stable at a charge of 0 and −1. A level counts here however deep it is, and needn't dope the crystal. No level has a value in two of them. These results aren't independent: each hybrid starts from r²SCAN+rVV10's structures and spins and tries no other charge, and r²SCAN+rVV10 takes HSE06's band edges.", "Across a series of dopants on In's site in this crystal, r²SCAN+rVV10 and HSE06 only partly agree on the trend of the levels that both give as values. Among 14 dopants, 27 pairs of those levels have the same charges and lie at least 5% of the gap apart in some functional, and both put 20 of these pairs in the same order. That leaves out any level that one of them doesn't settle, on which they may agree less. On whether a dopant can turn positive, negative, both or neither anywhere in the gap, they agree for 20 of the 21 whose stable charges both give. DD-RSH-CAM has too few of those levels to be compared.", "The remaining notes are on the crystal's structure and ground state.", "In r²SCAN+rVV10, a gap as narrow as this crystal's is often half the real one, or less."]}, "run_times": {"this_property": ["Our DFT code, r²SCAN single point, 2 runs (2 atoms): 2 s (6×6×6 k-mesh) and 6 s (9×9×9 k-mesh) on 4 vCPUs (AMD EPYC 9R45).", "Our DFT code, r²SCAN single point with band energies, 4 runs (2 atoms, 7×7×7 k-mesh): from 3 s (bands at 2 k-points) to 5 s (bands at 4 k-points) on 4 vCPUs, summing to 16 s.", "Our DFT code, HSE06 single point with band energies, 2 runs (2 atoms, 7×7×7 k-mesh): 5 s (bands at 1 k-point) and 17 s (bands at 2 k-points) on 16 vCPUs (AMD EPYC).", "Our DFT code, r²SCAN DFPT permittivity and Born charges with their ground state (2 atoms, 5×5×5 k-mesh): 16 s on 4 vCPUs (Intel Xeon Platinum 8488C).", "Our DFT code, r²SCAN DFPT Γ-point phonons with their ground state (2 atoms, 5×5×5 k-mesh): 31 s on 4 vCPUs (Intel Xeon Platinum 8259CL).", "pydefect, finite-size charge corrections, 18 runs: 2 to 3 s each on 4 vCPUs, summing to 43 s.", "Its runs, timed or not, include those on the perfect crystal, and any on an element, but not those behind its hull of competing phases."]}}